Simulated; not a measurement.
{"material": "Rh(001) on Si₃N₄(0001) (β-silicon nitride structure)", "family": "metal films on covalent crystals", "design": {"metal": "Rh(001)", "substrate": "Si3N4(0001)"}, "interface": "Rh(001) on Si₃N₄(0001) (β-silicon nitride structure)", "metal_structure": "fcc", "model": "A clean film on a clean face, at 0 K. It is strained to a common cell with at least six of its atoms to a layer, and never to a smaller one or a multiple of that, even where the two lattices match, so it usually meets the face at many different sites. The work of adhesion is the work to part them, or twice the metal's surface energy if that is less. The contact angle follows from it by the Young–Dupré equation.", "method": "r²SCAN+rVV10 with PAW at 450 eV, in the DFT code. The learned potential PET-MAD searched for the face's reconstruction and the film's placing, and DFT relaxed the lowest that it found, with the ceramic's lower half held and the film's outer layers rigid. There is no dipole correction. Each material's crystal and surface energy, and an insulator's band edges, were calculated once beforehand, and aren't among this design's timed runs.", "check_against_measurements": {"summary": "This method failed its check. The work of adhesion was compared with published wetting, mostly read at second hand. Nearly all is of liquid drops, whose works were divided by 0.78, the median ratio of the liquids' measured tensions to the calculated surface energies. On 27 pairs, changes were 0.65 J/m² off, where 0.45 was allowed and predicting none gives 0.61, and the values were 0.7 J/m² too high on average, perhaps because the measured faces were oxidised. Changes of metal on one crystal were 0.44 off, against 0.70, and changes of crystal 0.92, against 0.36. The angle was not scored, and the height and the barrier are unchecked. Only six of the listed crystals were compared, and no film of Sb, Bi or a compound.", "properties": {}}, "known_limit": "The work to part is the strained film's, while the metal's surface energy is the unstrained one. The contact angle, the cap on the work of adhesion and any interface energy therefore mix the two, and may be biased where the strain changes the film's area by over 5%, as it does in this cell. The size of that bias wasn't calculated.", "caution": "Some of these results are doubtful; see the notes after them.", "work_of_adhesion_J_per_m2": 2.77, "work_to_part_J_per_m2": 2.77, "work_to_part_before_sides_relax_J_per_m2": 4.0, "work_to_part_by_PET_MAD_J_per_m2": 2.41, "contact_angle_degrees": 96, "metal_surface_energy_J_per_m2": 3.08, "ceramic_surface_energy_mean_of_both_faces_J_per_m2": 3.14, "first_layer_above_highest_ceramic_atom_angstrom": 1.53, "first_layer_to_nearest_ceramic_atom": {"Rh–Si": {"least_angstrom": 2.29, "mean_angstrom": 2.64}, "Rh–N": {"least_angstrom": 2.04, "mean_angstrom": 2.4}}, "in_the_top_angstrom_of_a_cell_of_the_bare_face": "4 N and 3 Si", "area_angstrom2": 99.9, "film_principal_strains": [-0.0178, -0.0549], "angle_as_laid_between_film_shortest_in_plane_bond_and_face_shortest_repeat_degrees": 0.0, "k_mesh": [4, 2, 1], "electron_barrier_with_HSE06_edges_eV": 4.18, "ceramic_HSE06_gap_on_its_mesh_eV": 5.77, "barrier_range_over_the_middle_atoms_eV": 0.67, "barrier_definition": "The bulk's HSE06 conduction edge, lined up on the electrostatic potential at the slab's middle atoms, less the slab's r²SCAN+rVV10 Fermi level. The range is the span of those atoms' line-ups. That span is between single sites of a thin, relaxed slab, and isn't the mean's error. In 173 test designs the innermost atoms alone moved the mean by at most about 0.25 eV.", "bulk_HSE06_and_r2SCAN_edges_seconds_on_16_CPUs": 40, "structure_relaxed_by_PET_MAD": {"cell_angstrom": [[7.595, 0.0, 0.0], [-0.0, 13.155, 0.0], [0.0, 0.0, 26.654]], "elements": ["Si", "Si", "Si", "Si", "Si", "Si", "N", "N", "N", "N", "N", "N", "N", "N", "Si", "Si", "Si", "Si", "Si", "Si", "N", "N", "N", "N", "N", "N", "N", "N", "Si", "Si", "Si", "Si", "Si", "Si", "N", "N", "N", "N", "N", "N", "N", "N", "Si", "Si", "Si", "Si", "Si", "Si", "N", "N", "N", "N", "N", "N", "N", "N", "Si", "Si", "Si", "Si", "Si", "Si", "N", "N", "N", "N", "N", "N", "N", "N", "Si", "Si", "Si", "Si", "Si", "Si", "N", "N", "N", "N", "N", "N", "N", "N", "Rh", "Rh", "Rh", "Rh", "Rh", "Rh", "Rh", "Rh", "Rh", "Rh", "Rh", "Rh", "Rh", "Rh", "Rh", "Rh", "Rh", "Rh", "Rh", "Rh", "Rh", "Rh", "Rh", "Rh", "Rh", "Rh", "Rh", "Rh", "Rh", "Rh", "Rh", "Rh", "Rh", "Rh", "Rh", "Rh", "Rh", "Rh", "Rh", "Rh", "Rh", "Rh", "Rh", "Rh", "Rh", "Rh", "Rh", "Rh", "Rh", "Rh", "Rh", "Rh", "Rh", "Rh", "Rh", "Rh", "Rh", "Rh", "Rh", "Rh"], "positions_angstrom": [[5.374, 4.94, 6.086], [1.577, 11.517, 6.086], [7.376, 2.885, 6.134], [3.579, 9.463, 6.134], [3.218, 6.413, 6.392], [7.016, 12.99, 6.392], [1.299, 0.071, 6.286], [5.097, 6.649, 6.286], [6.45, 1.471, 6.015], [2.652, 8.049, 6.015], [3.501, 4.756, 5.941], [7.298, 11.334, 5.941], [6.804, 4.268, 5.5], [3.006, 10.845, 5.5], [5.332, 1.457, 7.413], [1.534, 8.035, 7.413], [3.554, 3.791, 7.425], [7.352, 10.368, 7.425], [2.172, 1.129, 7.339], [5.97, 7.707, 7.339], [1.731, 6.329, 7.454], [5.529, 12.906, 7.454], [5.205, 4.229, 7.655], [1.408, 10.807, 7.655], [1.021, 2.484, 7.339], [4.819, 9.061, 7.339], [3.681, 2.038, 7.194], [7.478, 8.616, 7.194], [6.004, 5.059, 8.875], [2.207, 11.636, 8.875], [0.212, 2.671, 8.875], [4.01, 9.248, 8.875], [1.379, 5.426, 8.875], [5.176, 12.003, 8.875], [2.391, 0.204, 8.875], [6.189, 6.781, 8.875], [6.223, 1.969, 8.875], [2.426, 8.546, 8.875], [2.779, 4.405, 8.875], [6.576, 10.982, 8.875], [0.0, 4.385, 8.875], [3.798, 10.962, 8.875], [5.417, 1.508, 10.33], [1.546, 8.102, 10.304], [3.623, 3.951, 10.329], [7.389, 10.518, 10.336], [2.489, 1.182, 10.302], [6.217, 7.736, 10.335], [1.385, 6.376, 10.342], [5.176, 12.934, 10.342], [5.238, 4.578, 10.355], [1.389, 11.185, 10.345], [1.056, 2.159, 10.31], [4.772, 8.707, 10.327], [3.843, 2.236, 10.285], [-0.033, 8.799, 10.293], [6.175, 5.005, 11.713], [2.286, 11.613, 11.72], [0.305, 2.579, 11.852], [3.938, 9.138, 11.805], [1.405, 5.497, 11.874], [5.142, 11.997, 11.825], [2.637, 0.143, 11.632], [6.328, 6.724, 11.699], [6.29, 1.951, 11.749], [2.256, 8.731, 11.74], [2.846, 4.539, 11.788], [6.571, 11.034, 11.776], [0.122, 4.31, 11.928], [3.822, 10.868, 11.974], [5.467, 1.561, 13.222], [1.47, 8.261, 13.206], [3.741, 4.14, 13.202], [-0.226, 10.987, 13.322], [1.973, 0.445, 13.192], [5.551, 6.895, 13.234], [1.274, 6.593, 13.185], [5.152, 12.992, 13.269], [5.26, 5.05, 13.208], [1.266, 11.886, 13.132], [1.04, 1.838, 13.187], [4.542, 8.222, 13.082], [4.04, 2.476, 13.152], [0.144, 9.323, 13.652], [11.395, 23.888, 15.111], [11.399, 21.306, 14.992], [11.297, 18.686, 15.128], [11.333, 15.906, 15.186], [11.255, 26.44, 14.848], [9.055, 22.572, 15.293], [8.946, 19.89, 15.282], [8.946, 17.331, 15.377], [8.851, 14.75, 15.279], [8.97, 25.181, 15.28], [13.849, 22.61, 15.286], [13.799, 20.009, 15.43], [13.73, 17.383, 15.222], [13.775, 14.739, 15.421], [13.745, 25.271, 14.934], [12.646, 23.944, 17.279], [12.618, 21.328, 17.33], [12.62, 18.664, 17.362], [12.591, 16.048, 17.37], [12.617, 13.39, 17.338], [10.108, 23.92, 17.333], [10.116, 21.279, 17.301], [10.089, 18.66, 17.34], [10.055, 16.019, 17.361], [10.112, 13.406, 17.253], [7.558, 23.968, 17.212], [7.586, 21.31, 17.282], [7.561, 18.675, 17.257], [7.518, 16.097, 17.226], [7.568, 13.415, 17.243], [11.351, 22.616, 19.26], [11.351, 19.985, 19.26], [11.351, 17.354, 19.26], [11.351, 14.723, 19.26], [11.351, 25.247, 19.26], [8.819, 22.616, 19.26], [8.819, 19.985, 19.26], [8.819, 17.354, 19.26], [8.819, 14.723, 19.26], [8.819, 25.247, 19.26], [13.883, 22.616, 19.26], [13.883, 19.985, 19.26], [13.883, 17.354, 19.26], [13.883, 14.723, 19.26], [13.883, 25.247, 19.26], [12.617, 23.932, 21.154], [12.617, 21.301, 21.154], [12.617, 18.67, 21.154], [12.617, 16.039, 21.154], [12.617, 13.408, 21.154], [10.085, 23.932, 21.154], [10.085, 21.301, 21.154], [10.085, 18.67, 21.154], [10.085, 16.039, 21.154], [10.085, 13.408, 21.154], [7.554, 23.932, 21.154], [7.554, 21.301, 21.154], [7.554, 18.67, 21.154], [7.554, 16.039, 21.154], [7.554, 13.408, 21.154]]}, "structure_relaxed_by_DFT": {"cell_angstrom": [[7.595, 0.0, 0.0], [-0.0, 13.155, 0.0], [0.0, 0.0, 26.654]], "elements": ["Si", "Si", "Si", "Si", "Si", "Si", "N", "N", "N", "N", "N", "N", "N", "N", "Si", "Si", "Si", "Si", "Si", "Si", "N", "N", "N", "N", "N", "N", "N", "N", "Si", "Si", "Si", "Si", "Si", "Si", "N", "N", "N", "N", "N", "N", "N", "N", "Si", "Si", "Si", "Si", "Si", "Si", "N", "N", "N", "N", "N", "N", "N", "N", "Si", "Si", "Si", "Si", "Si", "Si", "N", "N", "N", "N", "N", "N", "N", "N", "Si", "Si", "Si", "Si", "Si", "Si", "N", "N", "N", "N", "N", "N", "N", "N", "Rh", "Rh", "Rh", "Rh", "Rh", "Rh", "Rh", "Rh", "Rh", "Rh", "Rh", "Rh", "Rh", "Rh", "Rh", "Rh", "Rh", "Rh", "Rh", "Rh", "Rh", "Rh", "Rh", "Rh", "Rh", "Rh", "Rh", "Rh", "Rh", "Rh", "Rh", "Rh", "Rh", "Rh", "Rh", "Rh", "Rh", "Rh", "Rh", "Rh", "Rh", "Rh", "Rh", "Rh", "Rh", "Rh", "Rh", "Rh", "Rh", "Rh", "Rh", "Rh", "Rh", "Rh", "Rh", "Rh", "Rh", "Rh", "Rh", "Rh"], "positions_angstrom": [[5.374, 4.94, 6.086], [1.577, 11.517, 6.086], [7.376, 2.885, 6.134], [3.579, 9.463, 6.134], [3.218, 6.413, 6.392], [7.016, 12.99, 6.392], [1.299, 0.071, 6.286], [5.097, 6.649, 6.286], [6.45, 1.471, 6.015], [2.652, 8.049, 6.015], [3.501, 4.756, 5.941], [7.298, 11.334, 5.941], [6.804, 4.268, 5.5], [3.006, 10.845, 5.5], [5.332, 1.457, 7.413], [1.534, 8.035, 7.413], [3.554, 3.791, 7.425], [7.352, 10.368, 7.425], [2.172, 1.129, 7.339], [5.97, 7.707, 7.339], [1.731, 6.329, 7.454], [5.529, 12.906, 7.454], [5.205, 4.229, 7.655], [1.408, 10.807, 7.655], [1.021, 2.484, 7.339], [4.819, 9.061, 7.339], [3.681, 2.038, 7.194], [7.478, 8.616, 7.194], [6.004, 5.059, 8.875], [2.207, 11.636, 8.875], [0.212, 2.671, 8.875], [4.01, 9.248, 8.875], [1.379, 5.426, 8.875], [5.176, 12.003, 8.875], [2.391, 0.204, 8.875], [6.189, 6.781, 8.875], [6.223, 1.969, 8.875], [2.426, 8.546, 8.875], [2.779, 4.405, 8.875], [6.576, 10.982, 8.875], [0.0, 4.385, 8.875], [3.798, 10.962, 8.875], [5.414, 1.506, 10.327], [1.544, 8.104, 10.298], [3.615, 3.945, 10.321], [7.381, 10.519, 10.334], [2.488, 1.182, 10.302], [6.216, 7.737, 10.336], [1.373, 6.38, 10.332], [5.167, 12.936, 10.334], [5.224, 4.583, 10.358], [1.38, 11.184, 10.345], [1.057, 2.163, 10.313], [4.774, 8.71, 10.327], [3.842, 2.233, 10.288], [-0.035, 8.799, 10.301], [6.146, 5.009, 11.724], [2.273, 11.612, 11.719], [0.293, 2.586, 11.844], [3.937, 9.149, 11.798], [1.379, 5.494, 11.854], [5.121, 12.001, 11.816], [2.633, 0.137, 11.628], [6.322, 6.722, 11.702], [6.293, 1.936, 11.746], [2.267, 8.72, 11.729], [2.813, 4.528, 11.765], [6.554, 11.045, 11.768], [0.095, 4.313, 11.932], [3.808, 10.87, 11.976], [5.472, 1.547, 13.223], [1.46, 8.26, 13.182], [3.693, 4.125, 13.18], [-0.252, 11.002, 13.314], [1.964, 0.445, 13.183], [5.554, 6.917, 13.242], [1.278, 6.592, 13.165], [5.137, 12.983, 13.264], [5.215, 5.064, 13.224], [1.248, 11.896, 13.124], [1.049, 1.849, 13.17], [4.571, 8.261, 13.074], [4.049, 2.478, 13.138], [0.162, 9.345, 13.645], [11.408, 23.89, 15.06], [11.461, 21.303, 14.982], [11.326, 18.688, 15.053], [11.377, 15.899, 15.148], [11.255, 26.444, 14.852], [9.086, 22.572, 15.254], [8.947, 19.882, 15.233], [8.972, 17.321, 15.358], [8.879, 14.753, 15.244], [8.96, 25.176, 15.254], [13.866, 22.594, 15.231], [13.847, 19.994, 15.424], [13.765, 17.374, 15.221], [13.823, 14.741, 15.407], [13.714, 25.288, 14.94], [12.655, 23.95, 17.251], [12.655, 21.331, 17.308], [12.646, 18.669, 17.339], [12.626, 16.061, 17.331], [12.643, 13.387, 17.326], [10.128, 23.912, 17.29], [10.14, 21.283, 17.285], [10.13, 18.665, 17.278], [10.09, 16.008, 17.324], [10.132, 13.387, 17.255], [7.573, 23.946, 17.218], [7.618, 21.307, 17.24], [7.591, 18.653, 17.236], [7.558, 16.075, 17.217], [7.582, 13.397, 17.192], [11.379, 22.614, 19.224], [11.379, 19.983, 19.224], [11.379, 17.352, 19.224], [11.379, 14.721, 19.224], [11.379, 25.245, 19.224], [8.847, 22.614, 19.224], [8.847, 19.983, 19.224], [8.847, 17.352, 19.224], [8.847, 14.721, 19.224], [8.847, 25.245, 19.224], [13.911, 22.614, 19.224], [13.911, 19.983, 19.224], [13.911, 17.352, 19.224], [13.911, 14.721, 19.224], [13.911, 25.245, 19.224], [12.645, 23.929, 21.118], [12.645, 21.298, 21.118], [12.645, 18.667, 21.118], [12.645, 16.036, 21.118], [12.645, 13.405, 21.118], [10.113, 23.929, 21.118], [10.113, 21.298, 21.118], [10.113, 18.667, 21.118], [10.113, 16.036, 21.118], [10.113, 13.405, 21.118], [7.582, 23.929, 21.118], [7.582, 21.298, 21.118], [7.582, 18.667, 21.118], [7.582, 16.036, 21.118], [7.582, 13.405, 21.118]]}, "notes_on_the_results": {"warnings": ["The first layer's atoms have moved sideways against one another by 0.6 Å in rms, so that layer has turned or rearranged under the rest of the film, and the results are for that structure. In PET-MAD this placing takes 2.41 J/m² to part, against a median of 2.18 for all 16.", "Relaxed from where they part, the two sides would give 2.88 J/m². The work to part is less, since a side lies lower when it's relaxed as it was first made."]}, "run_times": ["search of a film's placings with PET-MAD (144 atoms): 330 s on 16 vCPUs (Intel Xeon).", "r²SCAN+rVV10 relaxation of a slab, 5 runs (60 to 144 atoms): 26 to 543 s each on 16 vCPUs (AMD EPYC, Intel Xeon).", "r²SCAN+rVV10 levels of a slab (144 atoms): 77 s on 16 vCPUs (AMD EPYC)."]}